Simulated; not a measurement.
{"material": "Ga0.75Sc0.25N with Lu on 4.17% of the cation sites, stress-free", "series": ["Wurtzites with 2 Lu on cation sites, in a cell of 48 formula units, stress-free: the host changes", "Ga0.75Sc0.25N with 2 X on cation sites, in a cell of 48 formula units, stress-free: the element X changes", "Ga0.75Sc0.25N with n Lu on cation sites, in a cell of 48 formula units, stress-free: the number n changes"], "method": "Plane-wave PAW DFT in our DFT code, with static nuclei, in a neutral periodic cell of 48 formula units, Ga34Sc12Lu2N48. Structures were searched with the learned potential PET-MAD, which also proposed the steps, and relaxed on r²SCAN+rVV10's forces at the k-point (¼, ¼, ¼). Values in r²SCAN, PBEsol and LDA are each relaxed again in that functional, on its own lattice, and HSE06's are single points on the r²SCAN+rVV10 structures. Energies, gaps and charges are taken on four k-points that include Γ, after a search for lower electronic states, which also tries spin in the main method, and in the others if the gap is narrow. A gap is between the last filled and the first empty level there, a defect's included. The smooth cutoff is centred at 570 eV, or 510 eV in HSE06. The cell's size and c/a are free, and it keeps its hexagonal or cubic shape. The cations are in one fixed quasi-random arrangement. Coordinations are Hoppe's effective ones, with their weighted bond lengths. The layered structure is the wurtzite's own cell, relaxed with each column's mean buckling held at zero, so it needn't be a minimum. Rock salt and zinc blende have a quasi-random arrangement of their own. Two cells' levels are lined up by the mean electrostatic potential at their N atoms. There is no vibrational, surface or interface energy.", "known_errors": ["The checks against measurements give mean differences, for r²SCAN+rVV10 unless another method is named. Our marks were set beforehand. A value's is in brackets, and changes between compositions or stresses have to be within 50% of their size, with 80% going the right way.", "The lattice constant a, against AlScN and GaScN films: 0.8% off on 13 values (mark 1%); the changes are 31% off; 9 of 9 go the right way. This met our marks.", "The ratio c/a, against AlScN, AlBN, GaScN and ZnMgO films: 0.9% off on 20 values (mark 1.5%); the changes are 33% off; 12 of 12 go the right way. This met our marks.", "The HSE06 gap, against AlScN, AlBN, AlYN and ZnMgO films: 12% off on 13 values (mark 10%); the changes are 39% off; 7 of 8 go the right way. This missed our marks.", "The dopant's share past which rock salt is lower than wurtzite, against where it first appears in films: 33% off on 4 values (mark 25%). This missed our marks. It's 49% against 35 to 40% in AlScN, 37% against 58% in ZnMgO, and 19% against 30% in AlCrN.", "Other dopants weren't checked, nor the effects of vacancies or strain.", "VASP's r²SCAN+rVV10 differs by 1% on 7 energies (of 339 meV per formula unit on average).", "In undoped crystals, on 33 energies (of 350 meV per formula unit on average), the differences from the RPA are 3% for r²SCAN+rVV10, 5% for r²SCAN, 9% for PBEsol, 6% for LDA and 4% for HSE06.", "A doped cell's stress-free phases are searched twice, the second time harder. So a lower form may remain.", "Another quasi-random arrangement of the dopants changed 36 energies between phases by 5% on average, and 27 meV per formula unit at most."], "energy_over_the_wurtzite_phase_meV_per_formula_unit": {"layered hexagonal (held flat)": {"r²SCAN+rVV10": 240.1, "r²SCAN": 251.1, "PBEsol": 219.9, "LDA": 222.2, "HSE06": 249.0, "methods_agree_on_the_sign": "yes"}, "rock salt": {"r²SCAN+rVV10": 432.8, "r²SCAN": 489.3, "PBEsol": 407.0, "LDA": 402.4, "HSE06": 497.7, "methods_agree_on_the_sign": "yes"}, "zinc blende": {"r²SCAN+rVV10": 62.0, "r²SCAN": 61.5, "PBEsol": 55.8, "LDA": 56.5, "HSE06": 66.8, "methods_agree_on_the_sign": "yes"}}, "lowest_of_these": {"r²SCAN+rVV10": "wurtzite", "r²SCAN": "wurtzite", "PBEsol": "wurtzite", "LDA": "wurtzite", "HSE06": "wurtzite"}, "changes": {"from": "GaN with Sc on 25% of the cation sites, stress-free", "the layered hexagonal (held flat) phase's energy over the wurtzite phase's, in meV per formula unit": {"r²SCAN+rVV10": -28.1, "r²SCAN": -27.7, "PBEsol": -28.4, "LDA": -29.9, "HSE06": -27.1, "methods_agree_on_the_sign": "yes"}, "the rock salt phase's energy over the wurtzite phase's, in meV per formula unit": {"r²SCAN+rVV10": -39.6, "r²SCAN": -39.5, "PBEsol": -39.8, "LDA": -41.2, "HSE06": -39.1, "methods_agree_on_the_sign": "yes"}, "the zinc blende phase's energy over the wurtzite phase's, in meV per formula unit": {"r²SCAN+rVV10": 10.1, "r²SCAN": 9.9, "PBEsol": 9.0, "LDA": 9.4, "HSE06": 10.2, "methods_agree_on_the_sign": "yes"}, "the wurtzite phase's gap, in eV": {"r²SCAN+rVV10": -0.01, "r²SCAN": 0.0, "PBEsol": 0.0, "LDA": -0.01, "HSE06": -0.02, "methods_agree_on_the_sign": "too close to tell"}, "the wurtzite phase's last filled and first empty levels, in eV": {"HSE06": [-0.07, -0.08]}}, "phases": {"wurtzite": {"search": "PET-MAD relaxed 51 starts, of which 51 kept this phase, and r²SCAN+rVV10 refined 2.", "r²SCAN+rVV10": {"a_A": 3.291, "c_A": 5.199, "c_over_a": 1.58, "mean_u": 0.3853, "least_and_most_buckling_of_a_column_A": [0.43, 0.66], "volume_per_cation_site_A3": 24.38, "by_element": {"Ga": {"coordination": 4.0, "bond_A": 1.958, "bader_charge_e": 1.64}, "Sc": {"coordination": 4.0, "bond_A": 2.079, "bader_charge_e": 1.89}, "Lu": {"coordination": 4.0, "bond_A": 2.154, "bader_charge_e": 1.95}, "N": {"coordination": 3.9, "bond_A": 1.986, "bader_charge_e": -1.72}}}, "r²SCAN": {"a_A": 3.297, "c_A": 5.215}, "PBEsol": {"a_A": 3.292, "c_A": 5.202}, "LDA": {"a_A": 3.262, "c_A": 5.153}, "gap_eV": {"r²SCAN+rVV10": 2.82, "r²SCAN": 2.83, "PBEsol": 2.38, "LDA": 2.58, "HSE06": 3.64}}, "layered hexagonal (held flat)": {"r²SCAN+rVV10": {"a_A": 3.439, "c_A": 4.575, "c_over_a": 1.33, "mean_u": 0.5, "least_and_most_buckling_of_a_column_A": [0.0, 0.0], "volume_per_cation_site_A3": 23.44, "by_element": {"Ga": {"coordination": 3.9, "bond_A": 1.991, "bader_charge_e": 1.67}, "Sc": {"coordination": 4.6, "bond_A": 2.123, "bader_charge_e": 1.9}, "Lu": {"coordination": 4.7, "bond_A": 2.188, "bader_charge_e": 1.96}, "N": {"coordination": 4.1, "bond_A": 2.028, "bader_charge_e": -1.74}}}, "r²SCAN": {"a_A": 3.443, "c_A": 4.6}, "PBEsol": {"a_A": 3.442, "c_A": 4.572}, "LDA": {"a_A": 3.412, "c_A": 4.525}, "gap_eV": {"r²SCAN+rVV10": 1.9, "r²SCAN": 1.88, "PBEsol": 1.46, "LDA": 1.67, "HSE06": 2.67}, "last_filled_and_first_empty_levels'_shifts_from_the_wurtzite_phase_eV": {"HSE06": [0.86, -0.11]}}, "rock salt": {"search": "PET-MAD relaxed 51 starts, of which 51 kept this phase, and r²SCAN+rVV10 refined 2.", "r²SCAN+rVV10": {"a_A": 4.316, "volume_per_cation_site_A3": 20.1, "by_element": {"Ga": {"coordination": 5.9, "bond_A": 2.133, "bader_charge_e": 1.7}, "Sc": {"coordination": 5.9, "bond_A": 2.196, "bader_charge_e": 1.92}, "Lu": {"coordination": 6.0, "bond_A": 2.238, "bader_charge_e": 1.98}, "N": {"coordination": 5.9, "bond_A": 2.151, "bader_charge_e": -1.77}}}, "r²SCAN": {"a_A": 4.325}, "PBEsol": {"a_A": 4.317}, "LDA": {"a_A": 4.279}, "gap_eV": {"r²SCAN+rVV10": 1.81, "r²SCAN": 1.79, "PBEsol": 1.28, "LDA": 1.34, "HSE06": 2.56}, "last_filled_and_first_empty_levels'_shifts_from_the_wurtzite_phase_eV": {"HSE06": [0.63, -0.45]}}, "zinc blende": {"search": "PET-MAD relaxed 51 starts, of which 51 kept this phase, and r²SCAN+rVV10 refined 2.", "r²SCAN+rVV10": {"a_A": 4.609, "volume_per_cation_site_A3": 24.47, "by_element": {"Ga": {"coordination": 4.0, "bond_A": 1.962, "bader_charge_e": 1.62}, "Sc": {"coordination": 4.0, "bond_A": 2.072, "bader_charge_e": 1.88}, "Lu": {"coordination": 4.0, "bond_A": 2.146, "bader_charge_e": 1.93}, "N": {"coordination": 3.9, "bond_A": 1.989, "bader_charge_e": -1.7}}}, "r²SCAN": {"a_A": 4.619}, "PBEsol": {"a_A": 4.61}, "LDA": {"a_A": 4.568}, "gap_eV": {"r²SCAN+rVV10": 2.73, "r²SCAN": 2.73, "PBEsol": 2.29, "LDA": 2.49, "HSE06": 3.55}, "last_filled_and_first_empty_levels'_shifts_from_the_wurtzite_phase_eV": {"HSE06": [-0.12, -0.21]}}}, "r²SCAN+rVV10_structure_of_the_wurtzite_phase": {"cell_A": [[9.872, 0.0, 0.0], [0.0, 11.399, 0.0], [0.0, 0.0, 10.398]], "fractional_positions": {"Ga": "0.9990 0.0033 0.0005; 0.1635 0.2504 0.0008; 0.0006 0.1627 0.2508; 0.1642 0.4077 0.2492; 0.9957 0.9997 0.5013; 0.1559 0.2523 0.5020; 0.9969 0.1628 0.7517; 0.1646 0.4167 0.7531; 0.9994 0.4947 0.0012; 0.1618 0.9212 0.2535; 0.0002 0.5005 0.5050; 0.1603 0.7532 0.5104; 0.9963 0.6685 0.7518; 0.1634 0.9220 0.7488; 0.3323 0.1730 0.2601; 0.5016 0.4114 0.2543; 0.5081 0.2495 0.5019; 0.3333 0.4975 0.0064; 0.5008 0.7490 0.9968; 0.5052 0.9210 0.2540; 0.5083 0.7523 0.5038; 0.5007 0.9155 0.7478; 0.8348 0.2463 0.0041; 0.6660 0.1623 0.2556; 0.6715 0.9975 0.5038; 0.8339 0.2429 0.5010; 0.6721 0.1589 0.7488; 0.6656 0.5026 0.0032; 0.8337 0.7512 0.9974; 0.8329 0.9229 0.2527; 0.6700 0.5038 0.5019; 0.8335 0.7513 0.5059; 0.6704 0.6741 0.7528; 0.8389 0.9161 0.7492", "Sc": "0.1639 0.7532 0.9843; 0.3305 0.0025 0.0072; 0.5026 0.2530 0.0009; 0.3332 0.9973 0.4843; 0.3290 0.1663 0.7384; 0.5004 0.4182 0.7460; 0.3347 0.6731 0.2464; 0.3295 0.4959 0.4880; 0.3360 0.6656 0.7406; 0.6717 0.9951 0.9948; 0.8319 0.4086 0.2497; 0.6643 0.6724 0.2449", "Lu": "0.0016 0.6701 0.2476; 0.8354 0.4137 0.7454", "N": "0.9995 0.0015 0.1901; 0.1656 0.2447 0.1909; 0.9988 0.1629 0.4388; 0.1511 0.4111 0.4358; 0.0001 0.0011 0.6889; 0.1496 0.2553 0.6894; 0.9987 0.1683 0.9414; 0.1667 0.4159 0.9430; 0.0070 0.4894 0.1868; 0.1732 0.7660 0.1819; 0.9988 0.6664 0.4556; 0.1513 0.9118 0.4409; 0.0139 0.5093 0.6916; 0.1572 0.7572 0.7018; 0.9884 0.6576 0.9425; 0.1590 0.9283 0.9354; 0.3333 0.0056 0.2158; 0.5008 0.2465 0.2025; 0.3310 0.1806 0.4511; 0.5135 0.4128 0.4436; 0.3332 0.9902 0.6866; 0.5130 0.2433 0.6903; 0.3267 0.1728 0.9392; 0.5004 0.4260 0.9458; 0.3323 0.4898 0.2000; 0.4988 0.7644 0.1839; 0.3325 0.6782 0.4530; 0.5149 0.9124 0.4409; 0.3238 0.4920 0.6851; 0.5118 0.7553 0.6902; 0.3406 0.6596 0.9448; 0.4962 0.9098 0.9354; 0.6667 0.0022 0.1958; 0.8325 0.2350 0.1919; 0.6683 0.1620 0.4434; 0.8341 0.4141 0.4566; 0.6694 0.9949 0.6940; 0.8337 0.2314 0.6858; 0.6758 0.1679 0.9363; 0.8308 0.4133 0.9567; 0.6581 0.4972 0.1907; 0.8287 0.7655 0.1834; 0.6707 0.6676 0.4451; 0.8341 0.9159 0.4424; 0.6631 0.5160 0.6883; 0.8350 0.7528 0.6937; 0.6685 0.6681 0.9437; 0.8468 0.9118 0.9355"}}, "run_times": ["one phase's search with PET-MAD, and its r²SCAN+rVV10 relaxations in our DFT code, 6 runs (96 atoms): 100 to 293 s each on 8 vCPUs (AMD EPYC, Intel Xeon).", "one route's r²SCAN+rVV10 relaxations and elastic bands in our DFT code, with starts and steps from PET-MAD (96 atoms): 1,857 s on 8 vCPUs (Intel Xeon).", "r²SCAN+rVV10 single points in our DFT code, with a search for lower electronic states and Bader charges (96 atoms): 1,298 s on 8 vCPUs (Intel Xeon).", "the phases, bands and saddle relaxed again in r²SCAN, in our DFT code, with steps from PET-MAD (96 atoms): 1,025 s on 8 vCPUs (Intel Xeon).", "r²SCAN single points in our DFT code, with a search for lower electronic states (96 atoms): 544 s on 8 vCPUs (Intel Xeon).", "the phases, bands and saddle relaxed again in PBEsol, in our DFT code, with steps from PET-MAD (96 atoms): 357 s on 8 vCPUs (AMD EPYC).", "PBEsol single points in our DFT code, with a search for lower electronic states (96 atoms): 269 s on 8 vCPUs (Intel Xeon).", "the phases, bands and saddle relaxed again in LDA, in our DFT code, with steps from PET-MAD (96 atoms): 527 s on 8 vCPUs (AMD EPYC).", "LDA single points in our DFT code, with a search for lower electronic states (96 atoms): 233 s on 8 vCPUs (Intel Xeon).", "HSE06 single points in our DFT code, with a search for lower electronic states (96 atoms): 50 s on one H100."]}